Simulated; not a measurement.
{"reaction": "BiMe2(NCO) → BiMe2 + NCO", "what": "Loss of NCO from (isocyanato)dimethylbismuth as a radical, in the gas", "ligands": {"Me": "methyl", "NCO": "isocyanato"}, "about": "Each species is calculated as one uncharged molecule in vacuum, in its lowest form found, whatever its form in a real solid, liquid or vapour. Molecules are chosen to fill series, and some have never been made.", "series": ["Loss of NCO from MMe2(NCO) as a radical, in the gas", "Loss of X from BiMe2X as a radical, in the gas", "Loss of NCO from Bi(NCO)Z2 as a radical, in the gas"], "method": {"program": "The DFT code, in Gaussian basis sets, with all electrons and scalar relativity (X2C).", "structures": "Shapes, conformers and spins were searched with the learned potential OrbMol-v2. The lowest few of each spin were then relaxed in PBE0-D3(BJ), which also gave the harmonic vibrations. That used x2c-TZVPPall on C and H, and the energies' basis on other atoms.", "energies": "Single points on those structures, each with a search for lower electronic states, in x2c-TZVPPall (quadruple zeta from K on) with added diffuse functions, and with no counterpoise correction. Open shells are unrestricted, and so is a singlet where that lowers it. Each species has the spin that is lowest in ωB97M-V, which is the main method. ωB97M(2) is a double hybrid.", "CCSD(T)": "On restricted Hartree–Fock orbitals, in x2c-TZVPPall, plus MP2's change on going to x2c-QZVPPall with added diffuse functions. Hf to Hg instead have cc-pwCVTZ-PP and cc-pwCVQZ-PP, with core potentials. The valence is correlated, with any shells just under it, and the rest is frozen. It isn't extrapolated to a complete basis.", "thermal_terms": "An ideal gas at 1 bar, of rigid rotors with PBE0-D3(BJ)'s unscaled harmonic vibrations. The entropy of modes under about 100 cm⁻¹ is damped by Grimme's formula. Only one conformer counts, so entropies and free energies of floppy molecules are rough. All the methods share these terms, and the spin–orbit shift.", "charges_and_bond_orders": "Intrinsic charges and spin populations come from the DFT code's own form of intrinsic atomic orbitals, and bond orders are Wiberg–Mayer indices in similar orbitals.", "spin_orbit_coupling": "Its shift is that of self-consistent two-component PBE0, in a triple-zeta basis with spin–orbit core potentials on heavy atoms. A light degenerate radical has its first-order lowering instead, and a free F, Cl or Br atom has its hydride's shift plus that lowering (an atom's from the DFT code's built-in PBE atom)."}, "check_against_measurements": "This reaction counts as unchecked, as the check had too few cases like it. On 36 measured main-group bond enthalpies (nearly all to H, halogens or alkyls, and none of them to Ga or In), ωB97M-V is off by a mean of 10 kJ/mol (3.1%), and passes the marks that were set beforehand.", "check_of_the_search": "Of 139 random reactions that were searched again, with 2.5 times the effort and other random starts, 0 of 263 species and 2 of 32 saddles came out over 4 kJ/mol lower. The largest fall in a barrier was 41 kJ/mol (13%). The reaction enthalpies moved by a mean of 0.1 kJ/mol (0.04%). That leaves out 1 whose repeat hadn't ended.", "products_less_reactants": {"enthalpy_at_298_K_kJ_per_mol": {"ωB97M-V": 307.5, "PBE0-D3(BJ)": 309.6, "r²SCAN-D4": 302.0, "ωB97M(2)": 317.5, "CCSD(T)": 309.9}, "agreement": "The 5 values agree on its sign. They span 15 kJ/mol, or 5% of ωB97M-V's.", "its_parts_kJ_per_mol": {"ωB97M-V electronic energy": 325.6, "spin–orbit shift": -9.7, "PBE0-D3(BJ) zero-point energy": -9.3, "heating to 298 K": 1.0}, "PBE0-D3(BJ)_entropy_at_298_K_J_per_mol_K": 154, "ωB97M-V_Gibbs_energy_at_1_bar_kJ_per_mol": {"298 K": 261, "500 K": 229, "700 K": 196}, "D3(BJ)_dispersion's_part_of_PBE0's_value_kJ_per_mol": 8.2}, "the_broken_bond_in_PBE0-D3(BJ)": {"ligand": "NCO", "distances_Å": {"Bi–N": 2.156}, "bond_order": 0.68, "relaxed_force_constant_N_per_m": 198, "ligand's_intrinsic_charge_e": -0.52, "ligand's_Bader_charge_e": -0.65, "electronic_energy_to_part_the_unrelaxed_fragments_kJ_per_mol": 330, "their_relaxation_afterwards_kJ_per_mol": {"the rest": -1, "the ligand": -2}}, "ceilings_on_the_rate": {"method": "A rough ceiling, as no path was searched: the equilibrium constant, times the rate at which the two products would rejoin if every collision of hard spheres 5 Å across did so, and at most kT/h. A barrier to rejoining, a change of spin or the need to line up makes the real rate lower, perhaps by powers of ten. It's the forward rate alone, in the high-pressure limit, so a small molecule at a reactor's pressure can be far slower, and a surface far faster. The rates aren't checked against measurements, and an error of 10 kJ/mol changes one 8-fold at 300 °C. The methods share their entropies, whose error can be tenfold too, and isn't in the spread.", "200 °C": {"log10_of_the_rate_per_s": {"ωB97M-V": -15.9, "PBE0-D3(BJ)": -16.1, "r²SCAN-D4": -15.3, "ωB97M(2)": -17.0, "CCSD(T)": -16.2}, "spread_across_methods_in_powers_of_ten": 1.7, "in_ωB97M-V": {"set_by": "the products' parting", "ΔH_kJ_per_mol": 306, "log10_of_the_prefactor_of_exp(−ΔH/RT)_per_s": 17.9}}, "300 °C": {"log10_of_the_rate_per_s": {"ωB97M-V": -10.0, "PBE0-D3(BJ)": -10.2, "r²SCAN-D4": -9.5, "ωB97M(2)": -10.9, "CCSD(T)": -10.2}, "spread_across_methods_in_powers_of_ten": 1.4, "in_ωB97M-V": {"set_by": "the products' parting", "ΔH_kJ_per_mol": 305, "log10_of_the_prefactor_of_exp(−ΔH/RT)_per_s": 17.8}}, "400 °C": {"log10_of_the_rate_per_s": {"ωB97M-V": -5.8, "PBE0-D3(BJ)": -6.0, "r²SCAN-D4": -5.4, "ωB97M(2)": -6.6, "CCSD(T)": -6.0}, "spread_across_methods_in_powers_of_ten": 1.2, "in_ωB97M-V": {"set_by": "the products' parting", "ΔH_kJ_per_mol": 304, "log10_of_the_prefactor_of_exp(−ΔH/RT)_per_s": 17.8}}}, "species": [{"species": "BiMe2(NCO)", "name": "(isocyanato)dimethylbismuth", "formula": "C3H6BiNO", "spin": "singlet", "starts_relaxed": {"by the learned potential": 24, "by DFT, until clearly higher": 3}, "in_PBE0-D3(BJ)": {"bonds_to_the_centre": [{"ligand": "Me", "count": 2, "distances_Å": {"Bi–C": 2.235}, "bond_order": 0.95, "relaxed_force_constant_N_per_m": 187, "ligand's_intrinsic_charge_e": -0.22}, {"ligand": "NCO", "count": 1, "distances_Å": {"Bi–N": 2.156}, "bond_order": 0.68, "relaxed_force_constant_N_per_m": 198, "ligand's_intrinsic_charge_e": -0.52}], "angles_degrees": {"C–Bi–C": [93], "C–Bi–N": [92]}, "centre's_charge_e": {"intrinsic": 0.96, "Bader": 1.22}, "dipole_moment_D": 4.57, "highest_filled_level_eV": -7.19, "orbital_gap_eV": 5.92, "zero_point_energy_kJ_per_mol": 222.2, "entropy_at_298_K_J_per_mol_K": 410, "strongest_harmonic_infrared_bands_[cm⁻¹,km/mol]": [[392, 58], [488, 37], [642, 15], [2311, 1741], [3064, 18]], "atoms_Å": "Bi 0.000 0.000 0.000; C 1.469 -0.805 1.480; H 2.395 -1.067 0.973; H 1.652 -0.030 2.221; H 1.046 -1.690 1.958; C -1.417 0.644 1.605; H -0.854 1.228 2.330; H -1.841 -0.240 2.082; H -2.212 1.248 1.172; O 1.631 3.400 -1.761; C 1.290 2.649 -0.929; N 0.966 1.927 -0.023"}}, {"species": "BiMe2", "name": "dimethylbismuth", "formula": "C2H6Bi", "spin": "doublet", "⟨S²⟩_in_ωB97M-V": 0.753, "starts_relaxed": {"by the learned potential": 16, "by DFT, until clearly higher": 1}, "in_PBE0-D3(BJ)": {"bonds_to_the_centre": [{"ligand": "Me", "count": 2, "distances_Å": {"Bi–C": 2.253}, "bond_order": 0.97, "relaxed_force_constant_N_per_m": 180, "ligand's_intrinsic_charge_e": -0.23}], "angles_degrees": {"C–Bi–C": [92]}, "centre's_charge_e": {"intrinsic": 0.46, "Bader": 0.62}, "centre's_intrinsic_spin_population": 1.03, "dipole_moment_D": 0.12, "highest_filled_level_eV": -5.34, "orbital_gap_eV": 3.03, "zero_point_energy_kJ_per_mol": 186.1, "entropy_at_298_K_J_per_mol_K": 333, "strongest_harmonic_infrared_bands_[cm⁻¹,km/mol]": [[478, 44], [803, 18], [1453, 11], [3060, 27], [3169, 14]], "atoms_Å": "Bi 0.000 0.000 0.000; C 0.480 -0.952 -1.985; H -0.381 -0.852 -2.646; H 0.712 -2.006 -1.841; H 1.336 -0.442 -2.425; C -0.292 2.024 -0.948; H -1.078 1.960 -1.699; H 0.639 2.332 -1.423; H -0.571 2.747 -0.183"}}, {"species": "NCO", "name": "the neutral radical of the isocyanato ligand", "formula": "CNO", "smiles": "[N]=C=O", "spin": "doublet", "⟨S²⟩_in_ωB97M-V": 0.764}], "run_times": ["search over shapes, conformers and spins, with the learned potential OrbMol-v2, 3 runs (3 to 12 atoms): 10 to 72 s each on 4 vCPUs (AMD EPYC).", "PBE0-D3(BJ) relaxations and vibrations, in the DFT code (12 atoms): 351 s on 8 vCPUs (AMD EPYC).", "single points in four functionals, with PBE0's charges and bond orders, in the DFT code (12 atoms): 79 s on 8 vCPUs (AMD EPYC).", "PBE0-D3(BJ) relaxations and vibrations, in the DFT code, 2 runs (3 to 9 atoms): 67 to 160 s each on 4 vCPUs (AMD EPYC, Intel Xeon).", "single points in four functionals, with PBE0's charges and bond orders, in the DFT code, 2 runs (3 to 9 atoms): 20 to 63 s each on 4 vCPUs (AMD EPYC).", "PBE0 single points without and with spin–orbit coupling, in the DFT code, 3 runs (3 to 12 atoms): 11 to 14 s each on 4 vCPUs (AMD EPYC).", "CCSD(T) in a triple-zeta basis, and MP2 in a quadruple-zeta one, in the DFT code, 2 runs (9 to 12 atoms): 61 to 111 s each on 16 vCPUs (AMD EPYC).", "CCSD(T) in a triple-zeta basis, and MP2 in a quadruple-zeta one, in the DFT code (3 atoms): 20 s on 4 vCPUs (AMD EPYC).", "PBE0-D3(BJ) single points of the two unrelaxed fragments, in the DFT code (9 atoms): 15 s on 4 vCPUs (AMD EPYC)."]}